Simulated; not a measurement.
{"formula": "VTeO4", "space_group": "P2_1/c", "property": "band gap", "method": {"name": "HSE06, without phonons or spin–orbit coupling, but for the values that name the coupling", "program": "dft", "known_error": "In our tests on seven magnetic oxides of Ti or V, HSE06's gap was 0.9 to 2.2 eV wider than the measured one."}, "notes": ["The least direct gap is taken within one spin.", "HSE06's band edges were sought on its k-mesh, at points where the ground state's bands lie at or near their edges, and where its own levels pointed to a narrower gap. So a place that symmetry doesn't fix is usually taken from those bands, and is only rough.", "Excitations within a partly filled d shell can absorb light far below this gap.", "That is with the moments along c, and is only an estimate, since a magnet's band edges may be other states in the two methods.", "Coordinates of k are in the reciprocal axes of the conventional cell.", "The remaining notes are on the crystal's structure and ground state.", "A real form can lie above another if it is made at high pressure or temperature. DFT can also misrank two forms, as r²SCAN puts rutile above anatase, and hcp Co above bcc.", "r²SCAN+U+rVV10 can choose the wrong magnetic order, or give one to a crystal that really has none.", "A U can give moments to a compound with one d electron that really has none, as it does the metal SrVO₃, and VO₂, whose ions really pair."], "caution": "The crystal's structure or ground state is in some doubt; see the notes after the results.", "values": {"band_gap_eV": 3.41, "gap_type": "indirect", "valence_top_at": "near k = (0.37, 0, −0.4)", "conduction_bottom_at": "near k = (0.05, 0, −0.32)", "least_direct_gap_eV": 3.47, "least_direct_gap_at": "near k = (0.08, 0, −0.36)", "band_gap_with_spin_orbit_eV": 3.4, "sizes_of_the_largest_moments_within_atomic_spheres_μB": {"V": 0.7}}, "structure": {"cell": {"a": 4.27, "b": 13.406, "c": 5.423, "beta": 91.14}, "sites": [["V", "4e", 0.1684, 0.1597, 0.1642], ["Te", "4e", 0.4538, 0.6096, 0.8558], ["O", "4e", 0.2118, 0.6638, 0.3266], ["O", "4e", 0.2465, 0.0797, 0.8762], ["O", "4e", 0.2939, 0.2223, 0.4835], ["O", "4e", 0.3169, 0.0466, 0.3704]], "relaxed_in": "r²SCAN+U+rVV10 (U = 1 eV on V)", "starting_structure": "a measured one from the Crystallography Open Database"}, "ground_state": {"method": "r²SCAN+U+rVV10", "program": "dft", "energy_above_hull_meV_per_atom": 15, "band_gap_eV": 2.0, "band_gap_with_spin_orbit_eV": 1.99, "magnetic_order": "ferromagnetic", "kind_of_order_is_decided_in_this_method": false}, "notes_on_the_results": {"notes": ["Both edges belong to the majority spin.", "The gap with spin–orbit coupling is HSE06's, less the 0.01 eV that the coupling takes from the gap in r²SCAN+U+rVV10 on this structure.", "The remaining notes are on the crystal's structure and ground state.", "The crystal lies 15 meV per atom above another structure of this formula, one from the Materials Project in space group P2_1/c too but with its atoms arranged differently.", "The magnetic order is undecided, since the lowest states are too close to rank with confidence.", "The gap depends on the order: in r²SCAN+U+rVV10 and on the same k-points, another state, with opposed spins and no net moment, has a gap that is 0.13 eV wider."]}, "run_times": {"this_property": ["HSE06 single point with band energies (24 atoms, 24 k-points, bands at 8 k-points, spin-polarised): 78 s on 16 vCPUs (AMD EPYC)."]}}